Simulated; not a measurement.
{"formula": "Na8GeAs4", "space_group": "Fd-3m", "property": "point defect", "of": {"defect": "O on As's site"}, "method": {"name": "r²SCAN supercell at one k-point, searched from several starting structures in PBEsol, corrected for its size, and set against HSE06's band edges", "program": "VASP 6.6.1, with our DFT code for the band edges and the permittivity, and pydefect 0.10.1 for the correction"}, "notes": ["Charges from +1 to −1 were calculated, in a supercell of 52 atoms whose images lie 9.7 Å apart. There, at one mean-value k-point, away from Γ, VASP relaxed twelve defect structures with PBEsol, and then, with r²SCAN, the best at each charge that the defect held. A relaxation stops, often at its first step in the second functional, once it is predicted to gain under 4 meV more in the first or 8 meV in the second, and that gain is counted. One that runs out of steps may have up to 50 meV left. The size correction (after Kumagai and Oba) uses a static permittivity of 10.3, from our DFT code's perturbation theory with r²SCAN. That functional gives this crystal a direct gap of only 0.44 eV, so the permittivity is a rough one, from a coarse k-mesh that avoids the points of high symmetry.", "O₂ is taken as no richer than at 1000 K and 1 bar, and all else is at 0 K.", "Only the nearest neighbours are listed, so longer bonds may be left out."], "caution": "Some of these results are doubtful; see the notes after them.", "structure": {"origin_choice": 2, "cell": {"a": 13.732}, "sites": [["Na", "16c", 0, 0, 0], ["Na", "48f", 0.3986, 0.125, 0.125], ["Ge", "8a", 0.125, 0.125, 0.125], ["As", "32e", 0.2304, 0.2304, 0.2304]], "relaxed_in": "r²SCAN", "starting_structure": "a guess, made by putting other elements into another crystal's structure, and relaxing or resizing it with learned potentials"}, "values": {"host_band_gap_eV": 0.71, "stable_charges": [1, 0], "transition_levels": [{"charges": "+1/0", "above_valence_band_eV": 0.69, "below_conduction_band_eV": 0.02, "kind": "shallow donor"}], "formation_energy_with_fermi_level_at_valence_band_top_eV": {"+1": 0.77, "0": 1.45}, "formation_energy_with_fermi_level_in_mid_gap_eV": 1.12, "growth_for_these_energies": {"favours_the_defect": "most", "chemical_potentials_from_elements_at_0_K_eV": {"O": -3.79, "As": -0.92}, "in_equilibrium_with": ["elemental Ge", "solid Na₃As from the Materials Project", "solid Na₄GeO₄ from the Materials Project"]}}, "ground_state": {"method": "r²SCAN", "program": "our DFT code", "energy_above_hull_meV_per_atom": 0, "magnetic_order": "none"}, "notes_on_the_results": {"notes": ["Aligned by the mean electrostatic potential, HSE06's valence-band top lies 0.22 eV below r²SCAN's, and its conduction-band bottom 0.08 eV above r²SCAN's, whose gap is 0.40 eV with the supercell's settings. Unless it is said below, a deep level stays put while those edges move, so its depth changes by that edge's shift.", "The level (+1/0) is shallow: no deeper state of its electron was found by a search that began in PBEsol, and a hydrogen-like model with a calculated band mass of 0.16 free-electron masses binds it by roughly 0.021 eV.", "At a charge of +1, it has 1 Ge at 1.85 Å and 4 Na at 2.39 to 2.72 Å, where As had 1 Ge at 2.51 Å and 9 Na at 3.03 to 3.19 Å (of which 5 Na are now 3.41 to 4.22 Å away), and lies 1.1 Å off the site.", "With the Fermi level at the valence-band top, the formation energy is 3.41 eV at a charge of −1. By these runs that charge is never stable, and in a larger cell the defect may not keep it.", "The remaining notes are on the crystal's structure and ground state.", "In r²SCAN, a gap as narrow as this crystal's is often half the real one, or less."], "on_the_method": {"known_error": "Twenty donors' levels were 0.15 eV from measured ones on average, but the seven deeper than 0.1 eV were 0.4 off and the worst 1.4; formation energies were 0.5 eV off for Schottky and Frenkel pairs, nearly all in halides, and a like calculation of neutral oxygen vacancies was 0.8 eV off."}}, "run_times": {"this_property": ["Our DFT code, r²SCAN single point (26 atoms, 16 k-points): 12 s on 4 vCPUs (Intel Xeon).", "Our DFT code, HSE06 single point with band energies (26 atoms, 3×3×3 k-mesh, bands at 1 k-point): 44 s on 32 vCPUs (AMD EPYC).", "Our DFT code, r²SCAN single point with band energies (26 atoms, 3×3×3 k-mesh, bands at 4 k-points): 25 s on 4 vCPUs (Intel Xeon).", "Our DFT code, r²SCAN DFPT permittivity and Born charges with their ground state (26 atoms, 16 k-points): 5.1 min on 16 vCPUs (AMD EPYC).", "Our DFT code, r²SCAN DFPT Γ-point phonons with their ground state (26 atoms, 16 k-points): 27 min on 16 vCPUs (Intel Xeon).", "pydefect, finite-size charge corrections, 14 runs: 2 to 4 s each on 4 vCPUs (AMD EPYC), summing to 39 s.", "Its runs, timed or not, include those on the perfect crystal, and any on an element, but not those behind its hull of competing phases."]}}